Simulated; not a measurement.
{"formula": "Sc2IrAu", "space_group": "P4/mmm", "property": "optical response and colour of a metal", "method": {"name": "r²SCAN", "program": "dft", "known_error": "In our tests on 21 metals, its reflectance near 633 nm missed the measured one by 4 percentage points in the median, but by 19 to 28 in copper, TiN and AuAl₂, and in an earlier test by 38 in VN."}, "notes": ["The spectrum is that of independent particles, without local fields or spin–orbit coupling. The free electrons' damping isn't calculated, but taken as 0.1 eV. The transitions between bands are smeared by 0.1 eV, and their lifetimes, which would smooth peaks and dips, are left out.", "A reflectance is a flat surface's at normal incidence, and the colour is that of its mirror reflection in daylight. They and ε are means over polarisations. The film is free-standing and has that mean ε, and the sunlight is AM1.5G. The sphere is far smaller than the wavelength, and a value for a range is a mean over photon energy. The dip is the lowest clear local minimum from 390 to 750 nm, and its place is only rough.", "r²SCAN puts the filled d bands of Au too high, so any transitions from them begin too low, in a true metal by some tenths of an eV.", "The lowest plasmon is taken as the first energy at which ε₁ rises through zero with an ε₂ under 2, or under 5 if that zero is sharp. The strongest peak of energy loss can lie far higher. Over 8 eV ε₁ often grazes zero, so the plasmon can be many eV wide, and another zero could have counted. Its energy hasn't been tested against measurement."], "caution": "The crystal's structure or ground state is in some doubt; see the notes after the results.", "values": {"unscreened_plasma_energy_of_free_electrons_eV": 6.04, "least_unscreened_plasma_energy_over_polarisations_eV": 4.98, "polarisation_of_plasmon_and_onset": "across c", "lowest_plasmon_eV": 12.35, "interband_onset_eV": null, "reflectance_percent": {"450 nm": 32, "550 nm": 41, "633 nm": 52, "650 nm": 54}, "permittivity_at_633_nm": {"ε1": -3.7, "ε2": 9.0}, "dip_in_reflectance": {"wavelength_nm": 440, "reflectance_percent": 32}, "interband_ε2": {"0.5 eV": 38, "0.75 eV": 29, "1 eV": 17, "1.25 eV": 15, "1.5 eV": 16, "2 eV": 8.5, "3 eV": 8.8, "5 eV": 9.6}, "plasmonic_quality_−ε1/ε2_at_633_nm": 0.41, "colour_CIELAB": {"L*": 71, "a*": 7, "b*": 12, "C*": 14}, "sunlight_absorbed_by_an_opaque_piece_percent": 40, "daylight_through_a_10_nm_film_percent": 46, "width_of_hyperbolic_range_eV": 0.0, "absorption_of_a_small_sphere_in_water_um2_per_um3": {"400 to 700 nm": 23, "700 to 1350 nm": 6.3}, "mean_interband_ε2_from_800_to_2500_nm": 21}, "structure": {"cell": {"a": 4.721, "c": 3.213}, "sites": [["Sc", "2e", 0, 0.5, 0.5], ["Ir", "1a", 0, 0, 0], ["Au", "1c", 0.5, 0.5, 0]], "relaxed_in": "r²SCAN", "starting_structure": "a calculated one from the Alexandria database"}, "ground_state": {"method": "r²SCAN", "program": "dft", "energy_above_hull_meV_per_atom": 54, "magnetic_order": "none"}, "notes_on_the_results": {"notes": ["The free electrons' plasma energy is 6.04 eV (6.5 across c and 5.0 along c). The plasmon is given for light polarised across c, where the crystal conducts best. That polarisation's ε₁ first rises through zero at 2.35 eV, but with an ε₂ of 6.7 that is too damped to count as a plasmon. The lowest zero that is sharp, or has little loss, is the plasmon at 12.35 eV.", "Up to 8 eV, the mean ε₂ of the transitions between bands has a local peak of 14 at 4.2 eV. For light polarised across c, the ε₂ of the transitions between bands is already over 1 at 0.3 eV, the lowest energy that is looked at, so no onset is given. A clear window, in which it stays under 1 just above the plasmon, is looked for only where the plasmon lies under 5 eV.", "At 633 nm, depending on the polarisation, it reflects 55% across c and 46% along c, a contrast of 10 points by the unrounded values.", "Between 0.5 and 5 eV, a small sphere of it in water absorbs with its most prominent peak at 2.21 eV, where its cross-section for each volume is 28 μm² per μm³ and ε is −1.7 + 6.9i for the polarisation that absorbs most. By 5 eV that cross-section has risen further, to 53. The sphere's plasmon needs ε₁ near −3.5 and a small ε₂.", "From 2.07 eV to 2.34 eV, ε₁ is negative for one polarisation and positive for another, and that is the widest of several such stretches. But to count as hyperbolic it has to be larger in size than ε₂ in both, and no such range is 0.05 eV wide. Within that stretch it comes nearest at 2.29 eV, where ε is −0.69 + 6.7i across c and 0.97 + 11i along c.", "The remaining notes are on the crystal's structure and ground state.", "Another structure of this formula, one from Alexandria in space group P4/mmm too but with its atoms arranged differently, lies 39 meV per atom below the crystal."]}, "run_times": {"this_property": ["r²SCAN single point with independent-particle optics (4 atoms, 800 k-points, 200-point k-mesh for the optics, 67 bands, k·p interpolation between the k-points): 50 s on 4 vCPUs (Intel Xeon)."]}}